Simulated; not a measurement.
{"formula": "BaCa2Si3O9", "space_group": "P-1", "property": "point defect", "of": {"defect": "Nd on Ca's site", "site": ["Ca", "2i", 0.2749, 0.2208, 0.4891]}, "method": {"name": "HSE06 supercell at one k-point, with the atoms held where r²SCAN left them after a search in PBEsol, and corrected for its size, with the 4f electrons of Nd held in the core, as many as Nd³⁺ has", "program": "VASP 6.6.1, with our DFT code for the band gap and the permittivities, and pydefect 0.10.1 for the correction", "known_error": "This sort of defect wasn't checked systematically, but donors' levels deeper than 0.1 eV were 0.3 eV from measured ones on average, and anion vacancies' 0.5 eV; any level at which the 4f shell of Nd gains or loses an electron is missing, and so is any charge that needs one."}, "notes": ["Charges from +1 to −1 were calculated, in a supercell of 90 atoms whose images lie 10.5 Å apart. There, at one mean-value k-point, away from Γ, VASP relaxed twelve defect structures with PBEsol, and then, with r²SCAN, the best at each charge that the defect held. A relaxation stops, often at its first step in the second functional, once it is predicted to gain under 4 meV more in the first or 8 meV in the second, and that gain is counted. One that runs out of steps may have up to 50 meV left. The size correction (after Kumagai and Oba) uses a static permittivity of 8.8 to 12.1 by axis. Of two sites it is on the one that is lowest at a charge of +1, by 0.23 eV in PBEsol. Its other charges were started only there, and on another site its levels may differ.", "The 4f electrons of Nd are held in the core, so any band edge, level or trapping that they would bring is left out.", "This Nd has its usual valence at a charge of +1, so at −1 the last electrons may be trapped on the host's atoms beside it. Only the nearest neighbours are listed, so longer bonds may be left out.", "The remaining notes are on the crystal's structure and ground state.", "The gap in r²SCAN is typically 20 to 30% too narrow, by our tests."], "caution": "Some of these results are doubtful; see the notes after them.", "values": {"host_band_gap_eV": 6.51, "stable_charges": null, "transition_levels": [{"charges": "+1/-1", "above_valence_band_eV": null, "below_conduction_band_eV": null}]}, "structure": {"cell": {"a": 6.693, "b": 6.759, "c": 9.622, "alpha": 88.28, "beta": 69.79, "gamma": 77.73}, "sites": [["Ba", "2i", 0.1691, 0.4515, 0.1514], ["Ca", "2i", 0.2261, 0.9379, 0.8277], ["Ca", "2i", 0.2749, 0.2208, 0.4891], ["Si", "2i", 0.2306, 0.7351, 0.4809], ["Si", "2i", 0.2917, 0.9413, 0.1951], ["Si", "2i", 0.3766, 0.4036, 0.7764], ["O", "2i", 0.0385, 0.6407, 0.5866], ["O", "2i", 0.138, 0.8618, 0.3548], ["O", "2i", 0.1534, 0.0087, 0.0892], ["O", "2i", 0.2275, 0.601, 0.8755], ["O", "2i", 0.2337, 0.2669, 0.7366], ["O", "2i", 0.337, 0.8729, 0.5557], ["O", "2i", 0.4001, 0.1134, 0.2328], ["O", "2i", 0.4252, 0.5454, 0.3722], ["O", "2i", 0.4826, 0.7298, 0.1242]], "relaxed_in": "r²SCAN", "starting_structure": "a measured one from the Crystallography Open Database"}, "ground_state": {"method": "r²SCAN", "program": "our DFT code", "energy_above_hull_meV_per_atom": 0, "magnetic_order": "none"}, "notes_on_the_results": {"notes": ["VASP then ran HSE06 on three of the defect's structures and on the perfect cell, with the atoms held. Those are the states that were stable in r²SCAN or might become so, and the hybrid hasn't tested any other charge. The valence-band top is the perfect cell's highest level, moved by r²SCAN's step from its k-point to the true top, and the gap of 6.5 eV is HSE06's by our DFT code.", "As the Fermi level rises through the gap, the defect's charge seems to go from +1 to −1. (+1/−1) isn't settled: at a charge of 0, the study in r²SCAN, with self-interaction taken out, traps its electron, and the hybrid binds it less than that study does, and by under 0.6 eV if at all, on a structure from that study. Whatever that state's energy, the charges +1 and −1 cross 5.80 eV above the valence-band top and 0.71 eV below the conduction-band bottom, so the donor level is at least that deep. The charge of −1 may not be stable at all, since the state at a charge of 0 may lie lower.", "Counting from the valence-band top, the study from r²SCAN's energies, in the same gap, has (+1/0) at 5.39 eV; (0/−1) unsettled at 6.18 eV. That study's energy at a charge of 0 isn't plain r²SCAN's, whose self-interaction tends to spread a carrier. The trapped electron's energy is taken from its orbital, as calculated in the same structure without that carrier. Not all of that study's levels are settled.", "At a charge of +1, it has 8 O at 2.36 to 2.71 Å, where Ca had 7 O at 2.32 to 2.82 Å. At a charge of −1, it has 8 O at 2.43 to 2.79 Å and 1 Si at 2.79 Å, where Ca had 7 O at 2.32 to 2.82 Å, and lies 0.3 Å off the site.", "With self-interaction taken out, the study in r²SCAN traps an electron 1.12 eV from the conduction-band bottom, at a charge of 0. Methods can differ by half an eV or more on such a carrier, even on one structure.", "These further numbers aren't settled. A state at a charge of 0 isn't counted, since a carrier is bound less than in r²SCAN with its self-interaction taken out. If it is counted, then by HSE06's own states, at +1, 0 and −1, the metastable (+1/0) lies 0.34 eV below the conduction-band bottom.", "HSE06 often makes so wide a gap too narrow, by a few tenths of an eV or, in the widest, by over 2 eV, so levels may lie further from one edge or both than is given, and one just inside the true gap may be missed."]}, "run_times": {"this_property": ["Our DFT code, r²SCAN single point (30 atoms, 24 k-points): 13 s on 4 vCPUs (AMD EPYC).", "Our DFT code, HSE06 single point with band energies (30 atoms, 18 k-points, bands at 3 k-points): 3.0 min on 16 vCPUs (AMD EPYC).", "Our DFT code, r²SCAN single point with band energies (30 atoms, 60 k-points, bands at 4 k-points): 13 s on 16 vCPUs (AMD EPYC).", "Our DFT code, r²SCAN DFPT Γ-point phonons, permittivity and Born charges with their ground state (30 atoms, 24 k-points, further k-points of its own for the field's response): 80 s on 16 vCPUs (AMD EPYC).", "pydefect, finite-size charge corrections, 16 runs: 2 to 3 s each on 4 vCPUs (AMD EPYC), summing to 37 s.", "Its runs, timed or not, include those on the perfect crystal, and the semilocal search for the defect's structures."]}}